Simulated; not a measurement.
{"formula": "LuBiO3", "space_group": "R3c", "property": "large polarons", "method": {"name": "r²SCAN, by Fröhlich's model and Feynman's solution of it, from the band masses, the Born charges and the vibrations at Γ", "program": "dft", "known_error": "In our tests on six simple semiconductors and halides, the electrons' coupling lay within 20% of the value that follows from measurements in five (listed by Devreese, arXiv:cond-mat/0004497) and was half of it in CuCl (whose measured phonon we took from memory), and holes, edges of d or f bands and compounds of Pb, Bi or Po weren't tested."}, "notes": ["Spin–orbit coupling is left out. Where an edge is made of the levels of Bi, other than s levels, it can change that carrier's mass severalfold, and the other values change with the mass.", "Masses are in electron masses, at the polar phonons' energy from each band edge, and α is the Fröhlich coupling. The model leaves out short-range forces, which can trap a carrier whatever its α.", "Here k is in the reciprocal vectors of the cell that is given.", "The remaining notes are on the crystal's structure and ground state.", "With spin–orbit coupling a gap in r²SCAN is usually too narrow, so it needn't be nearer the real one than the gap without."], "caution": "Some of these results are doubtful; see the notes after them.", "values": {"electron_frohlich_coupling": 2.28, "electron_polaron_binding_meV": 133, "electron_polaron_mass_m_e": 1.2, "hole_frohlich_coupling": null, "hole_polaron_binding_meV": null, "hole_polaron_mass_m_e": null, "mean_longitudinal_polar_phonon_meV": 56}, "structure": {"cell": {"a": 5.955, "c": 14.895}, "sites": [["Lu", "6a", 0, 0, 0], ["Bi", "6a", 0, 0, 0.2121], ["O", "18b", 0.0369, 0.4258, 0.2755]], "relaxed_in": "r²SCAN", "starting_structure": "a calculated one from the Materials Project"}, "ground_state": {"method": "r²SCAN", "program": "dft", "energy_above_hull_meV_per_atom": 42, "magnetic_order": "none"}, "notes_on_the_results": {"notes": ["ε∞ is 5.00 and ε₀ is 27.1, and 1/ε∞ − 1/ε₀, as a mean over directions, is 0.163. The longitudinal polar modes that screen most lie between 38 and 71 meV.", "Electrons, at the zone-boundary point k = (0, 0.5, 1): the conductivity mass is 0.75, and α uses ⟨√m⟩² = 0.77. Summed over the polar modes, α is 2.28, and with a mean phonon of 56 meV the length √(ħ/2mω) is 9.4 Å. The polaron is bound by 133 meV, and its mass is 1.2.", "Holes, at the zone-boundary point k = (0, 0, 1.5): the conductivity mass is 4.9, and α uses ⟨√m⟩² = 5.0, over 2 bands. Summed over the polar modes, α is 5.82, and with a mean phonon of 56 meV the length √(ħ/2mω) is 3.7 Å. The polaron is bound by 365 meV, and its mass is 39. The bands' mixing, which is left out, would make the polaron heavier. By direction and band, the masses run from about 2.3 to 10 or more, so one mass stands for them only roughly. The polaron's binding and mass are unsure, since so strongly coupled a carrier may well trap itself and hop, which a large polaron's model doesn't describe. None of these numbers for the holes counts as a value, since in r²SCAN another valley at a point near k = (0.31, 0, 0.24), or a flat stretch of the band, lies within 0.05 eV of their edge, and the model leaves that out.", "The remaining notes are on the crystal's structure and ground state.", "Another structure of this formula, one built by analogy in space group C2/c, lies 11 meV per atom below the crystal.", "Without spin–orbit coupling, a wide gap in r²SCAN of an oxide of Bi is typically within about 10% of the measured edge of absorption."]}, "run_times": {"this_property": ["r²SCAN DFPT Γ-point phonons, permittivity and Born charges with their ground state (10 atoms, 4×4×4 k-mesh, further k-points of its own for the field's response): 98 s on 4 vCPUs (Intel Xeon 6975P-C).", "r²SCAN single point with band energies, 4 runs (10 atoms, 4×4×4 k-mesh): from 4 s (bands at 11 k-points) to 20 s (bands at 56 k-points) on 4 vCPUs, summing to 47 s.", "Together these used 9.7 vCPU-minutes."]}}